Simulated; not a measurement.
{"formula": "MgZn3Se4", "space_group": "P-43m", "property": "Seebeck coefficient against doping and temperature", "of": {"carriers": "holes"}, "method": {"name": "Boltzmann equation at a constant relaxation time, on r²SCAN's bands with spin–orbit coupling", "program": "The DFT code and BoltzTraP2 26.3.1"}, "notes": ["BoltzTraP2 interpolated the bands from 64 k-points that symmetry leaves distinct, and misses further points near the edges by about 1 meV.", "Each mass is that of one parabolic band with as many holes and the same conductivity or Seebeck coefficient.", "While one sign of carrier conducts, the coefficient depends on how the relaxation time changes with energy, and not on its length. The second set of values has scattering in proportion to the density of states, which in doped crystals missed measurements by more, nearly always falling short, and sometimes had the wrong sign.", "Doping only moves the Fermi level in the static crystal's bands, which is crude at 10²¹ per cm³. Phonon drag and polarons are left out, and whether the crystal can be so doped or so heated isn't calculated.", "The remaining notes are on the crystal's structure and ground state.", "The gap in r²SCAN is typically 20 to 30% too narrow, by our tests."], "caution": "Some of these results are doubtful; see the notes after them.", "values": {"net_doping_per_cm3": [1e+18, 1e+19, 1e+20, 1e+21], "seebeck_coefficient_microvolt_per_K": {"300 K": [524, 328, 151, 51], "600 K": [629, 432, 242, 102], "900 K": [698, 500, 307, 146]}, "seebeck_coefficient_with_scattering_by_density_of_states_microvolt_per_K": {"300 K": [464, 270, 101, 21], "600 K": [560, 363, 176, 49], "900 K": [620, 422, 230, 80]}, "conductivity_over_relaxation_time_1e18_per_ohm_m_s": {"300 K": [0.034, 0.34, 3.2, 27], "600 K": [0.031, 0.31, 3.0, 27], "900 K": [0.029, 0.29, 2.8, 26]}, "fermi_level_below_the_valence_band_top_eV": {"300 K": [-0.09, -0.03, 0.05, 0.23], "600 K": [-0.24, -0.12, 0.01, 0.22], "900 K": [-0.42, -0.24, -0.06, 0.19]}, "conductivity_mass_in_electron_masses": {"300 K": [0.83, 0.83, 0.87, 1.0], "600 K": [0.91, 0.91, 0.93, 1.1], "900 K": [0.98, 0.98, 0.99, 1.1]}, "seebeck_mass_in_electron_masses": {"300 K": [1.3, 1.3, 1.3, 1.7], "600 K": [1.4, 1.4, 1.5, 1.8], "900 K": [1.6, 1.6, 1.7, 2.0]}, "highest_power_factor_over_relaxation_time_1e10_W_per_m_K2_s": {"300 K": 7.6, "600 K": 28, "900 K": 56}, "doping_at_that_power_factor_per_cm3": {"300 K": 2e+20, "600 K": 1e+21, "900 K": 1e+21}, "seebeck_coefficient_at_that_power_factor_microvolt_per_K": {"300 K": 112, "600 K": 102, "900 K": 146}, "gap_of_these_bands_eV": 2.01}, "structure": {"cell": {"a": 5.738}, "sites": [["Mg", "1a", 0, 0, 0], ["Zn", "3c", 0, 0.5, 0.5], ["Se", "4e", 0.2562, 0.2562, 0.2562]], "relaxed_in": "r²SCAN", "starting_structure": "an ordered model of a disordered alloy, made by putting other elements into a structure from the Materials Project or the Crystallography Open Database and relaxing it with the learned potential PET-OMat"}, "ground_state": {"method": "r²SCAN", "program": "dft", "energy_above_hull_meV_per_atom": 14, "magnetic_order": "none"}, "notes_on_the_results": {"notes": ["The bands have a gap of 2.01 eV, against a gap of 2.13 eV without spin–orbit coupling.", "Within 0.3 eV of their top, the valence bands have maxima at Γ (one valley, shared by 2 bands).", "The highest power factor is sought among the dopings of 10¹⁷ to 10²¹ per cm³ that give the coefficient the carriers' own sign, and leave the Fermi level within 0.5 eV of the gap. At 600 and 900 K it is still rising at one of those limits."], "on_the_method": {"known_error": "In our only tests with gaps over 1 eV in r²SCAN, on three oxides and TiCoSb, whose gaps reach 2.2 eV, it fell short of all 14 measured coefficients, typically by a third."}}, "run_times": {"this_property": ["r²SCAN+SOC single point with band energies, 3 runs (8 atoms, 54 k-points): from 17 s (bands at 2 k-points) to 30 s (bands at 20 k-points) on 4 vCPUs, summing to 75 s.", "r²SCAN+SOC single point with band energies (8 atoms, 54 k-points, bands at 51 k-points): 11 s on 16 vCPUs (AMD EPYC).", "BoltzTraP2, band interpolation and Boltzmann transport (8 atoms, 22 bands, 64 irreducible k-points): 10 s on 4 vCPUs (AMD EPYC).", "BoltzTraP2, band interpolation and search for valleys (8 atoms, 22 bands, 64 irreducible k-points): 8 s on 4 vCPUs (AMD EPYC).", "Together these used 9.1 vCPU-minutes."]}}